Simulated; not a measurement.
{"formula": "Ti(AsO4)F", "space_group": "C2/c", "property": "refractive index and optical absorption", "method": {"name": "r²SCAN by independent particles, moved to HSE06's gap, without excitons, local fields, phonons or spin–orbit coupling", "program": "dft", "known_error": "In our tests on 54 crystals with direct gaps over 1.2 eV, it missed the refractive index measured below the gap by 3% on average, while Abbe numbers were about a quarter too high, and absorption near the edge was often only half the measured."}, "notes": ["The onsets share the error of HSE06's gap. In our tests on 35 oxides of early transition metals to which it gave over 4 eV, HSE06's gap was always wider than the measured one, mostly an edge of absorption, by 1.0 eV on average.", "The remaining notes are on the crystal's structure and ground state.", "In a wide-gap oxide of Ti, V, Nb, Ta, Mo or W, the gap in r²SCAN is typically 0 to 15% below the measured edge of absorption, by our tests."], "structure": {"cell": {"a": 7.58, "b": 7.289, "c": 7.474, "beta": 119.65}, "sites": [["Ti", "4c", 0.25, 0.25, 0], ["As", "4e", 0, 0.1342, 0.25], ["O", "8f", 0.1156, 0.2702, 0.1589], ["O", "8f", 0.1716, -0.0007, 0.9412], ["F", "4e", 0, 0.6797, 0.25]], "relaxed_in": "r²SCAN", "starting_structure": "a guess, made by putting other elements into another crystal's structure, and relaxing or resizing it with learned potentials"}, "values": {"refractive_index_at_long_wavelengths": 1.91, "electronic_permittivity": 3.63, "refractive_index_at_589_nm": 1.96, "refractive_index_at_589_nm_by_polarisation": {"at 58° from a": 1.82, "along b": 2.02, "at 29° from c": 2.03}, "birefringence_at_long_wavelengths": 0.182, "birefringence_at_589_nm": 0.207, "abbe_number": 24, "onset_of_direct_absorption_at_1_per_μm_eV": 4.82, "onset_above_band_gap_eV": 0.26, "onset_of_direct_absorption_at_10_per_μm_eV": 4.99, "direct_absorption_at_589_nm_per_μm": 0, "efficiency_of_an_ideal_solar_cell_0.5_μm_thick_by_direct_absorption_percent": 0.0}, "ground_state": {"method": "r²SCAN", "program": "dft", "energy_above_hull_meV_per_atom": 0, "magnetic_order": "none"}, "notes_on_the_results": {"notes": ["Every transition is moved up by 1.31 eV, which makes the least direct gap 4.76 eV, as in HSE06. The band gap in HSE06 is 4.56 eV, and without phonons nothing is absorbed between the two.", "The transition across r²SCAN's least direct gap, at Γ, is forbidden or nearly so: its Kane energy 2|p|²/m is under 0.01 eV. The first transition at that point whose mean Kane energy is 1 eV or more lies 0.72 eV higher.", "Some polarisation reaches 1 per μm at 4.79 eV, and at 4.91 eV all of them do, a spread of 0.12 eV. The first polarisation lies at 16° from c and the last at 49° from a, 87° apart.", "Up to 12 eV, the mean ε₂, smoothed, has peaks of 6.5 at 5.5 eV and 3.7 at 8.3 eV."]}, "run_times": {"this_property": ["HSE06 single point with band energies (14 atoms, 32 k-points, bands at 2 k-points): 14 s on 16 vCPUs (AMD EPYC).", "r²SCAN single point with independent-particle optics, 2 runs (14 atoms, 100 k-points): 19 s (1 k-point for the optics, 32 empty bands) and 3.4 min (51 empty bands) on 4 vCPUs (AMD EPYC).", "Together these used 19 vCPU-minutes."]}}